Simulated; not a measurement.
{"formula": "Co2TaAl", "space_group": "Fm-3m", "property": "plasma frequency and Fermi velocity", "method": {"name": "r²SCAN", "program": "The DFT code and BoltzTraP2 26.3.1", "known_error": "In our tests on 28 metals, its plasma frequencies missed the measured ones by 13% in the median and were mostly too high, most of all in the magnets Fe and FeSn, at 1.7 and 2.6 times the measured."}, "notes": ["BoltzTraP2 interpolated the bands from 145 irreducible k-points. The sums over the Fermi surface are at 300 K, without spin–orbit coupling. The plasma frequency is Drude's, unscreened. All electrons are taken to have one mean free path λ, which isn't calculated. Correlations that make electrons heavier are left out.", "These are the figures of the magnetic order that is given, and can change much with that order.", "The remaining notes are on the crystal's structure and ground state.", "r²SCAN can give a metal moments that are too large, or that the real one lacks, and can choose the wrong order."], "structure": {"cell": {"a": 5.921}, "sites": [["Co", "8c", 0.25, 0.25, 0.25], ["Ta", "4a", 0, 0, 0], ["Al", "4b", 0.5, 0.5, 0.5]], "relaxed_in": "r²SCAN", "starting_structure": "a calculated one from the Materials Project"}, "values": {"plasma_frequency_eV": 3.23, "rms_fermi_velocity_1e5_m_per_s": 5.16, "resistivity_times_mean_free_path_1e-16_ohm_m2": 24.9, "spin_polarisation_of_current_percent": 100}, "ground_state": {"method": "r²SCAN", "program": "dft", "energy_above_hull_meV_per_atom": 0, "magnetic_order": "ferromagnetic"}, "notes_on_the_results": {"notes": ["The mean plasma frequency is 3.23 eV for the majority spin and 0.00 eV for the minority spin, which add in squares. In these sums the two spins have 0.19 and 0.00 states per eV and atom. With one relaxation time, the current's spin polarisation is 100%, in favour of the majority spin."]}, "run_times": {"this_property": ["r²SCAN single point with band energies, 3 runs (4 atoms, 16×16×16 k-mesh, spin-polarised): from 20 s (bands at 56 k-points) to 27 s (bands at 320 k-points) on 4 vCPUs (AMD EPYC), summing to 70 s.", "BoltzTraP2, band interpolation and Boltzmann transport, 2 runs (4 atoms, 3 bands): 8 s (56 irreducible k-points) and 11 s (145 irreducible k-points) on 4 vCPUs (Intel Xeon).", "Together these used 5.9 vCPU-minutes."]}}